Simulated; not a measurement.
{"series": "Selective deposition: TaCl₅ [tantalum pentachloride], after BuSH [butanethiol], on two surfaces. The first is each member in turn, and the second is amorphous SiO₂ with 4.1 OH per nm²", "what_changes": "the first surface", "about": "These values are gathered from the members' own records, and the series may have further members that aren't given here. A pair of members is compared in the methods that have both. The methods disagree on it if two put it in opposite orders, each by more than any stated margin, and it's otherwise too close to tell if one is within that margin. Signs are counted likewise. A percentage is null where the mean size is within the margin. Agreement between methods doesn't show that they're right.", "quantities": [{"quantity": "the inhibitor's binding energy on the first clean surface less that on the second, in eV, which is negative where the first binds it more strongly", "methods_and_checks": ["Plane-wave PAW DFT, on periodic slabs. Learned potentials quenched any glass and proposed the poses and paths, and r²SCAN+rVV10 refined the lowest, so it gives the structures, bond lengths and charges. The other functionals' energies are single points on those structures, with hybrids only where the slab has a gap. A lower pose or path may exist, and only a few sorts of first reaction were searched. This method's transition states missed our check against measurements: r²SCAN+rVV10 put 18 of 19, mostly of small molecules on silicon and metals, lower against the gas than experiments do, and was off by 0.38 eV on average (76% of their mean size, or 3.7 decades in a rate at 250 °C), and rev-vdW-DF2 by 0.30 eV (59%). A second check judged r²SCAN+rVV10's mean errors by pass marks that we fixed beforehand. Its measurements are mostly of small molecules, and its desorptions mostly of weakly bound ones, near 200 K. The 55 free-energy barriers to desorption from metals were 22% off, mostly too high, which passes, but is no better than guessing one value for all (rev-vdW-DF2 was 30% off, mostly too low, and misses). Without Au and Ag r²SCAN+rVV10's error is 32%, which would miss. The 31 on bare oxides and graphite were 18% off, which passes (rev-vdW-DF2 was 29% off, and misses). The 20 prefactors of desorption were 1.5 decades off, mostly too high, which only just passes, but is no better than guessing one value for all. The 16 free-energy barriers to a first reaction on metals were 26% off, mostly too low, which misses (rev-vdW-DF2 was 26% off, mostly too low, and misses). The 14 free-energy barriers to a layer's decomposition on metals were 51% off, mostly too high, which misses, and is no better than guessing one value for all (rev-vdW-DF2 was 50% off, and misses). The worst was four times too high, in a perfect layer that left its fragments no free site, and 3 more layers gave no value. The 10 chances that a precursor reacts at a collision were 4.2 decades off, too high in 8, which misses, and is no better than guessing one value for all (rev-vdW-DF2 was 4.0 decades off, too high in 8, and misses). About half of those references are our estimates from the dose that saturates a face, whereas the calculation is for its best site. The 12 chances that H₂ or CH₄ reacts at a collision with a metal were 1.6 decades off, too high in 12, which passes (rev-vdW-DF2 was 1.0 decades off, too high in 10, and passes). The 43 full layers' densities were 27% off, which misses. On metals the outcome was right for 42 of 43 molecules that react on heating, and 18 of 27 that leave whole, which misses. Another 5 of its slowest cases hadn't ended. No rate was checked for a precursor of Mo, Ru or Hf, on a native oxide, or for any precursor on a layer. These are calculated steps on ideal slabs, and no forecast of whether or where a film grows, even where the methods agree. A rule that we built on such steps called 22 of 50 published cases of selective deposition rightly (44%), where always saying “no selectivity” gets 25."], "members": [{"member": "bare Cu(111)", "r²SCAN+rVV10": -0.2, "rev-vdW-DF2": -0.01, "optB88-vdW": 0.15}, {"member": "bare Mo(110)", "r²SCAN+rVV10": -1.11, "rev-vdW-DF2": -0.96, "optB88-vdW": -0.7}, {"member": "bare Ru(0001)", "r²SCAN+rVV10": -1.14, "rev-vdW-DF2": -0.87, "optB88-vdW": -0.57}, {"member": "bare W(110)", "r²SCAN+rVV10": -1.22, "rev-vdW-DF2": -0.97, "optB88-vdW": -0.68}], "agreement": {"margin": 0.05, "all methods": {"on_each_member's_sign": {"agree": 3, "disagree": 1}, "on_each_pair's_order": {"agree": 4, "disagree": 0, "too_close_to_tell": 2}}, "rev-vdW-DF2 against r²SCAN+rVV10": {"on_each_member's_sign": {"agree": 3, "disagree": 0, "too_close_to_tell": 1}, "on_each_pair's_order": {"agree": 4, "disagree": 0, "too_close_to_tell": 2}, "mean_difference": 0.215, "mean_absolute_difference_as_percent_of_the_mean_size": 23.4, "mean_absolute_difference_in_changes_between_members_as_percent_of_their_mean_size": 13.6}, "optB88-vdW against r²SCAN+rVV10": {"on_each_member's_sign": {"agree": 3, "disagree": 1}, "on_each_pair's_order": {"agree": 4, "disagree": 0, "too_close_to_tell": 2}, "mean_difference": 0.468, "mean_absolute_difference_as_percent_of_the_mean_size": 51.0, "mean_absolute_difference_in_changes_between_members_as_percent_of_their_mean_size": 25.6}}}]}